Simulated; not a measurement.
{"formula": "Sb2SeSI2", "space_group": "Pm", "property": "spin–orbit splittings at the band edges", "method": {"name": "r²SCAN with spin–orbit coupling", "program": "dft", "known_error": "In our tests on 11 semiconductors with no atom heavier than tellurium, r²SCAN's split-off energies were typically 5% under the measured ones (in Carrier and Wei, arXiv:cond-mat/0403409), while its gaps are usually too narrow, and its spin splittings have had only one test against measurement (Sakano et al., arXiv:1205.3005)."}, "notes": ["The bands, and so the gap, were made self-consistent with spin–orbit coupling, with no atom moved.", "Coordinates of k are in the reciprocal axes of the conventional cell.", "The remaining notes are on the crystal's structure and ground state.", "The gap in r²SCAN+rVV10 is typically 20 to 30% too narrow, by our tests.", "With spin–orbit coupling a gap in r²SCAN+rVV10 is usually too narrow, so it needn't be nearer the real one than the gap without."], "caution": "The crystal's structure or ground state is in some doubt; see the notes after the results.", "values": {"r²SCAN_gap_without_the_coupling_eV": 1.43, "r²SCAN_gap_with_the_coupling_eV": 1.27, "valence_top_at": "near k = (0.5, 0.04, 0)", "conduction_bottom_at": "near k = (0.1, 0, −0.43)", "valence_spin_splitting_meV": 53, "valence_spin_splitting_coefficient_α_eV_Å": 0.43, "conduction_spin_splitting_meV": 14}, "structure": {"cell": {"a": 8.259, "b": 4.126, "c": 5.736, "beta": 91.91}, "sites": [["Sb", "1a", 0, 0, 0], ["Sb", "1b", 0.3947, 0.5, 0.1085], ["Se", "1a", 0.2256, 0, 0.3261], ["S", "1b", 0.1666, 0.5, 0.818], ["I", "1a", 0.5528, 0, 0.7721], ["I", "1b", 0.8363, 0.5, 0.326]], "relaxed_in": "r²SCAN+rVV10", "starting_structure": "a calculated one from the Open Quantum Materials Database"}, "ground_state": {"method": "r²SCAN+rVV10", "program": "dft", "energy_above_hull_meV_per_atom": 34, "magnetic_order": "none"}, "notes_on_the_results": {"notes": ["Without the coupling, neither edge is a threefold level that lies clear of the other bands, so no split-off energy is given.", "Spins at the valence edge: the band's two branches lie 53 meV apart. The edge lies 0.064 Å⁻¹ from the zone-boundary point k = (0.5, 0, 0), where time reversal makes them meet, and 14 meV higher than the band there. Near that point they part by 2αk, with a linear coefficient α of 0.43 eV Å along [0 1 0], 0.12 roughly along [3 0 1], and next to nothing at right angles to both. The spins keep mostly to one axis, roughly along [1 0 −2]. Their component along it makes up 92% of their squared length, with each direction of k weighted by its splitting squared. Rashba's pattern makes up 38% of the spins' squared length, with the same weights.", "Spins at the conduction edge: the band's two branches lie 14 meV apart. The edge lies 0.114 Å⁻¹ from the zone-boundary point k = (0, 0, 0.5), where time reversal makes them meet, and 7.5 meV lower than the band there. Near that point they part by 2αk, with α of 0.15 eV Å along [0 1 0], 0.10 roughly along [1 0 0], and next to nothing at right angles to both. But the edge lies in a direction in which they part far less, so it has been moved by something else, and no linear coefficient describes it.", "The remaining notes are on the crystal's structure and ground state.", "The crystal's relaxation moved far from the starting structure."]}, "run_times": {"this_property": ["r²SCAN single point, 2 runs (6 atoms): 11 s (200 k-points) and 13 s (48 k-points) on 4 vCPUs.", "r²SCAN single point with band energies, 2 runs (6 atoms, 48 k-points): 8 s (bands at 25 k-points) and 13 s (bands at 102 k-points) on 4 vCPUs (AMD EPYC).", "r²SCAN+SOC single point with band energies (6 atoms, 48 k-points, with a search for the band edges over many further k-points): 34 s on 16 vCPUs (Intel Xeon).", "Together these used 12 vCPU-minutes."]}}